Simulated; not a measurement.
{"formula": "K5AgI4", "space_group": "I4/mmm", "property": "effective masses", "method": {"name": "r²SCAN+rVV10 without spin–orbit coupling or phonons, as the bare bands' conductivity masses, averaged over each edge's carriers at 300 K", "program": "The DFT code and BoltzTraP2 26.3.1", "known_error": "In our tests against HSE06 with spin–orbit coupling, r²SCAN's mean masses were 8% off for the electrons of 12 semiconductors and 13% off for the holes of nine, which were mostly too light."}, "notes": ["A carrier's mass is the harmonic mean over directions.", "The distance to the next band is the least at one k-point, among the states within 0.1 eV of the edge.", "Values are capped at 50 mₑ. A heavier mass is only rough, and the interpolation's noise can make it far too light.", "Coordinates of k are in the reciprocal axes of the conventional cell.", "The remaining notes are on the crystal's structure and ground state.", "r²SCAN+rVV10 puts Cu's and Ag's filled d levels too high, so such a compound's gap is typically 1 to 2 eV too narrow, and can close."], "values": {"electron_mass_mₑ": 0.6, "electron_masses_by_direction_mₑ": {"in the ab plane": 0.4, "along c": "over 50"}, "electron_density_of_states_mass_mₑ": 1.7, "effective_density_of_conduction_states_at_300_K_per_cm3": 5.8e+19, "conduction_bottom_at": "zone-boundary point k = (0.5, 0, 0.5)", "distance_to_the_next_conduction_band_eV": 0.97, "hole_mass_mₑ": 2.8, "hole_masses_by_direction_mₑ": {"in the ab plane": 1.9, "along c": "over 50"}, "hole_density_of_states_mass_mₑ": 2.7, "effective_density_of_valence_states_at_300_K_per_cm3": 1.1e+20, "valence_top_at": "zone-boundary point k = (0.5, 0.5, 0.5)", "distance_to_the_next_valence_band_eV": 2.13}, "structure": {"cell": {"a": 4.937, "c": 34.913}, "sites": [["K", "2a", 0, 0, 0], ["K", "4e", 0, 0, 0.2], ["K", "4e", 0, 0, 0.401], ["Ag", "2b", 0, 0, 0.5], ["I", "4e", 0, 0, 0.0998], ["I", "4e", 0, 0, 0.3004]], "relaxed_in": "r²SCAN+rVV10", "starting_structure": "a calculated one from the Alexandria database"}, "ground_state": {"method": "r²SCAN+rVV10", "program": "dft", "energy_above_hull_meV_per_atom": 65, "magnetic_order": "none"}, "notes_on_the_results": {"notes": ["Electrons, whose edge lies at the zone-boundary point k = (0.5, 0, 0.5): 0.40 mₑ in the ab plane and over 64000 along c, with a harmonic mean of 0.60. Their density-of-states mass, with all bands and valleys, is 1.75 mₑ. At the edge's own wavevector, the next band lies 1.08 eV higher. Among the states within 0.1 eV of the edge, that vertical distance falls to about 0.97 eV.", "Holes, whose edge lies at the zone-boundary point k = (0.5, 0.5, 0.5): 1.86 mₑ in the ab plane and 15000 along c, with a harmonic mean of 2.80. Their density-of-states mass, with all bands and valleys, is 2.75 mₑ. At the edge's own wavevector, the next band lies 2.28 eV lower. Among the states within 0.1 eV of the edge, that vertical distance falls to about 2.13 eV."]}, "run_times": {"this_property": ["r²SCAN+rVV10 single point with band energies, 2 runs (10 atoms, 25 k-points): 7 s (bands at 2 k-points) and 9 s (bands at 22 k-points) on 4 vCPUs (Intel Xeon).", "r²SCAN+rVV10 single point with band energies, 5 runs (10 atoms, 25 k-points): from 15 s (bands at 89 k-points) to 22 s (bands at 320 k-points) on 16 vCPUs (Intel Xeon), summing to 88 s.", "BoltzTraP2, band interpolation and Boltzmann transport (10 atoms, 2 bands, 516 irreducible k-points): 8 s on 4 vCPUs (AMD EPYC).", "Together these used 25 vCPU-minutes."]}}